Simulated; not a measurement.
{"formula": "Ca3Al2Si3O12", "space_group": "Ia-3d", "property": "relaxed structure and ground state", "method": {"name": "r²SCAN", "program": "dft", "in_general": "The crystal is relaxed with density functional theory in a plane-wave PAW code, using r²SCAN, a meta-GGA functional, with spin. DFT starts from a learned potential's guess (PET-MAD or PET-OMat) where that lies near the starting structure, and from the starting structure too where the guess goes far. A few collinear magnetic orders are tried wherever a moment survives, and the relaxation keeps the starting symmetry unless such an order lowers it. All this is at 0 K, for perfectly ordered crystals, without zero-point energy, spin–orbit coupling, a Hubbard U or long-range dispersion forces."}, "values": {"volume_Å3_per_atom": 10.39, "density_g_per_cm3": 3.6, "formation_energy_eV_per_atom": -3.312, "cohesive_energy_eV_per_atom": 6.39, "band_gap_eV": 5.87, "least_direct_gap_eV": 5.87, "magnetic_order": "none"}, "structure": {"cell": {"a": 11.846}, "sites": [["Ca", "24c", 0.125, 0, 0.25], ["Al", "16a", 0, 0, 0], ["Si", "24d", 0.375, 0, 0.25], ["O", "96h", 0.0383, 0.0451, 0.6512]], "relaxed_in": "r²SCAN", "starting_structure": "a measured one from the Crystallography Open Database", "before_relaxation": {"space_group": "Ia-3d", "cell": {"a": 11.847}, "sites": [["Ca", "24c", 0.125, 0, 0.25], ["Al", "16a", 0, 0, 0], ["Si", "24d", 0.375, 0, 0.25], ["O", "96h", 0.0382, 0.0453, 0.6514]]}}, "measured": ["Measured at 293 K: a = 11.847 Å (Geiger and Armbruster, American Mineralogist 82, 740, 1997; COD 9001868). The relaxed volume is the same. In the measured cell, the relaxed fractional coordinates put every atom within 0.01 Å of its measured place."], "notes_on_the_results": {"notes": ["Relaxed Ca₃Al₂Si₃O₁₂: space group Ia-3d, 80 atoms in the primitive cell, 10.39 Å³ per atom, 3.60 g/cm³", "Neighbours: Ca has 8 O (4 at 2.32 and 4 at 2.49 Å). Al has 6 O at 1.92 Å [AlO₆ octahedron]. Si has 4 O at 1.65 Å [SiO₄ tetrahedron, angles 103 to 113°]. O has 1 Si at 1.65 Å, 1 Al at 1.92 Å (Si–O–Al 136°) and 2 Ca at 2.32 and 2.49 Å. The shortest Ca–Si distance is 2.96 Å, Ca–Al 3.31 Å, Al–Si 3.31 Å, Ca–Ca 3.63 Å and Si–Si 3.63 Å.", "Formation energy: −3.312 eV per atom, from fcc Ca (space group Fm-3m), fcc Al (space group Fm-3m), Si (space group Fd-3m) and O₂ molecules.", "Magnetism: no moments survive from a start with parallel spins.", "Band gap (r²SCAN): 5.87 eV, direct, at Γ."]}, "run_times": {"this_calculation": ["The learned potential PET-MAD, first guess at the structure, which DFT may not use (80 atoms): 11 s on 4 vCPUs (Intel Xeon).", "r²SCAN single point, 2 runs (80 atoms): 74 s (4×4×4 k-mesh) and 98 s (3×3×3 k-mesh, spin-polarised) on 4 vCPUs (Intel Xeon).", "r²SCAN relaxation (80 atoms, 3×3×3 k-mesh, 4 steps): 10 s on 16 vCPUs (AMD EPYC).", "r²SCAN single point with band energies (80 atoms, 3×3×3 k-mesh, bands at 8 k-points): 38 s on 4 vCPUs (Intel Xeon 6975P-C).", "r²SCAN single point with band energies, 2 runs (80 atoms, 3×3×3 k-mesh): 9 s (bands at 2 k-points) and 54 s (bands at 8 k-points) on 16 vCPUs.", "Together these used 34 vCPU-minutes."]}}